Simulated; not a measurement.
{"formula": "Cs2RbNpF8", "space_group": "I-4m2", "property": "band gap", "method": {"name": "HSE06, without phonons or spin–orbit coupling", "program": "dft", "known_error": "We have no test on such magnets, and in our tests on four magnetic dioxides of actinides HSE06 missed the measured gap by 0.3 eV on average."}, "notes": ["The least direct gap is taken within one spin.", "Spin–orbit coupling, which is left out, splits a partly filled f shell, and may change this gap markedly.", "Coordinates of k are in the reciprocal axes of the conventional cell.", "The remaining notes are on the crystal's structure and ground state.", "A partly filled 5f shell has several states in r²SCAN, and a calculation can end in one that is up to 0.1 eV per atom above the lowest, with another gap and another ranking of the magnetic orders.", "The ground state's moments on neptunium are the spins alone, without the orbital moments that spin–orbit coupling brings. The real moments on neptunium, and their order, may be quite different, or they may vanish.", "r²SCAN puts the filled 5f levels of neptunium too high and the empty ones too low, so the real gap may be much wider than r²SCAN's, as it was by 1.5 to 2 eV in our tests of three dioxides.", "r²SCAN can choose the wrong magnetic order, or give one to a crystal that really has none."], "caution": "The crystal's structure or ground state is in some doubt; see the notes after the results.", "structure": {"cell": {"a": 6.428, "c": 12.234}, "sites": [["Cs", "2a", 0, 0, 0], ["Cs", "2c", 0, 0.5, 0.25], ["Rb", "2b", 0, 0, 0.5], ["Np", "2d", 0, 0.5, 0.75], ["F", "16j", 0.1941, 0.3009, 0.6462]], "relaxed_in": "r²SCAN", "starting_structure": "a calculated one from the Alexandria database"}, "values": {"band_gap_eV": 3.37, "gap_type": "indirect, but nearly direct", "valence_top_at": "zone-boundary point k = (0, 0, 1)", "conduction_bottom_at": "zone-boundary point k = (0.5, 0, 0.5)", "least_direct_gap_eV": 3.38, "least_direct_gap_at": "zone-boundary point k = (0, 0, 1)", "band_gap_with_spin_orbit_eV": null}, "ground_state": {"method": "r²SCAN", "program": "dft", "energy_above_hull_meV_per_atom": 0, "band_gap_eV": 0.9, "band_gap_with_spin_orbit_eV": 0.84, "magnetic_order": "ferromagnetic", "kind_of_order_is_decided_in_this_method": false}, "notes_on_the_results": {"notes": ["Both edges belong to the majority spin.", "HSE06 with spin–orbit coupling isn't set up here for magnets. The change that the coupling makes in r²SCAN would leave a gap of 3.31 eV, but what it does to this partly filled shell there needn't hold in HSE06.", "The remaining notes are on the crystal's structure and ground state.", "The magnetic order is undecided, since the lowest states are too close to rank with confidence."]}, "run_times": {"this_property": ["HSE06 single point with band energies, 2 runs (12 atoms, 32 k-points, bands at 5 k-points, spin-polarised): 3.1 to 5.8 min each on 16 vCPUs (Intel Xeon).", "PBEsol+U single point, 2 runs (12 atoms, 16 k-points, spin-polarised): 11 to 15 s each on 4 vCPUs (Intel Xeon).", "PBEsol+U search for the lowest filling of the orbitals (12 atoms, 16 k-points, spin-polarised, light settings): 24 s on 4 vCPUs (Intel Xeon).", "Together these used 2.4 vCPU-hours."]}}